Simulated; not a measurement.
{"formula": "ZrMo2", "space_group": "Fd-3m", "property": "electric field gradients and quadrupole couplings", "method": {"name": "r²SCAN", "program": "dft", "known_error": "In our tests on 74 crystals, 83 quadrupole couplings of various elements lay typically 10% from the measured ones, and within 25% four times in five, though small ones can be far off."}, "notes": ["The gradients are for atoms at rest. Vzz is the tensor's principal value of largest size. A coupling is the size of eQVzz/h, for the isotope's tabulated quadrupole moment Q (Stone, IAEA, INDC(NDS)-0833, 2021)."], "caution": "The crystal's structure or ground state is in some doubt; see the notes after the results.", "structure": {"origin_choice": 2, "cell": {"a": 7.597}, "sites": [["Zr", "8a", 0.125, 0.125, 0.125], ["Mo", "16d", 0.5, 0.5, 0.5]], "relaxed_in": "r²SCAN", "starting_structure": "a measured one from the Crystallography Open Database"}, "values": {"sites": {"Zr": {"Vzz_1e21_V_per_m2": 0.0}, "Mo": {"Vzz_1e21_V_per_m2": 0.8, "asymmetry": 0.0, "Vzz_axis": "along ⟨111⟩", "isotope": "95Mo", "quadrupole_coupling_size_MHz": 0.425, "highest_NQR_line_MHz": 0.128}}}, "ground_state": {"method": "r²SCAN", "program": "dft", "energy_above_hull_meV_per_atom": 0, "magnetic_order": "none"}, "notes_on_the_results": {"notes": ["By Löwdin's projections, Mo's d orbitals hold 5.34 electrons, and dxy + dx²−y² − (dxz + dyz)/2 − dz² is +0.01, with z along the axis of Vzz. These counts move charge from anions to cations, so they compare only between sites with like neighbours, and to about 0.03 electron. A positive imbalance makes Vzz more positive, but uneven p orbitals, which aren't counted, often outweigh it.", "The remaining notes are on the crystal's structure and ground state.", "Learned potentials relaxed some other structures of this formula and put them higher, and DFT didn't calculate them, so one may still be lower."]}, "run_times": {"this_property": ["r²SCAN single point with electric field gradients, 2 runs (6 atoms): 4 s (12×12×12 k-mesh) and 11 s (15×15×15 k-mesh) on 4 vCPUs.", "r²SCAN single point (6 atoms, 9×9×9 k-mesh): 3 s on 4 vCPUs (AMD EPYC).", "Together these used 72 vCPU-seconds."]}}